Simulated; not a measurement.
{"formula": "TiV2O6", "space_group": "C2/m", "property": "electric field gradients and quadrupole couplings", "method": {"name": "r²SCAN+U (U = 1.4 eV on Ti and 1 eV on V)", "program": "dft", "known_error": "In our tests on 74 crystals, none a known magnet or with a U, 83 quadrupole couplings lay typically 10% from the measured ones, but small ones can be far off, and in four salts with nearly degenerate d orbitals Fe's Mössbauer splittings were mostly 1.6 to 3 times too large."}, "notes": ["The gradients are for atoms at rest. Vzz is the tensor's principal value of largest size. A coupling is the size of eQVzz/h, for the isotope's tabulated quadrupole moment Q (Stone, IAEA, INDC(NDS)-0833, 2021). A site's number counts its element's sites in the structure's order.", "The gradients are those of the magnetic state, whose order, uneven filling of the orbitals or slight distortion can give a site a gradient or an asymmetry that the structure's symmetry forbids. Where it makes a site's atoms differ, the largest is given. An NQR line leaves out the hyperfine field of that order, which would split it.", "The remaining notes are on the crystal's structure and ground state.", "r²SCAN+U can choose the wrong magnetic order, or give one to a crystal that really has none.", "A U can give moments to a compound with one d electron that really has none, as it does the metal SrVO₃, and VO₂, whose ions really pair."], "caution": "The crystal's structure or ground state is in some doubt; see the notes after the results.", "values": {"sites": {"Ti": {"Vzz_1e21_V_per_m2": 4.76, "asymmetry": 0.26, "isotope": "49Ti", "quadrupole_coupling_size_MHz": 28.4, "highest_NQR_line_MHz": 6.05}, "V": {"Vzz_1e21_V_per_m2": 6.16, "asymmetry": 0.05, "Vzz_axis": "towards a neighbouring O", "isotope": "51V", "quadrupole_coupling_size_MHz": 7.74, "highest_NQR_line_MHz": 1.66}, "O1": {"Vzz_1e21_V_per_m2": 2.27, "asymmetry": 0.42, "isotope": "17O", "quadrupole_coupling_size_MHz": 1.41, "highest_NQR_line_MHz": 0.409}, "O2": {"Vzz_1e21_V_per_m2": -4.07, "asymmetry": 0.05, "isotope": "17O", "quadrupole_coupling_size_MHz": 2.52, "highest_NQR_line_MHz": 0.755}, "O3": {"Vzz_1e21_V_per_m2": -3.34, "asymmetry": 0.39, "isotope": "17O", "quadrupole_coupling_size_MHz": 2.07, "highest_NQR_line_MHz": 0.602}}}, "structure": {"cell": {"a": 10.1, "b": 3.178, "c": 7.053, "beta": 93.46}, "sites": [["Ti", "2a", 0, 0, 0], ["V", "4i", 0.2683, 0, 0.682], ["O", "4i", 0.1384, 0, 0.819], ["O", "4i", 0.1728, 0, 0.4217], ["O", "4i", 0.4142, 0, 0.8699]], "relaxed_in": "r²SCAN+U (U = 1.4 eV on Ti and 1 eV on V)", "starting_structure": "a calculated one from the Alexandria database"}, "ground_state": {"method": "r²SCAN+U", "program": "dft", "energy_above_hull_meV_per_atom": 91, "magnetic_order": "antiferromagnetic", "kind_of_order_is_decided_in_this_method": false}, "notes_on_the_results": {"notes": ["By Löwdin's projections, V's d orbitals hold 3.24 electrons, and dxy + dx²−y² − (dxz + dyz)/2 − dz² is +0.48, with z along the axis of Vzz. These counts move charge from anions to cations, so they compare only between sites with like neighbours, and to about 0.03 electron. A positive imbalance makes Vzz more positive, but uneven p orbitals, which aren't counted, often outweigh it.", "The remaining notes are on the crystal's structure and ground state.", "The magnetic order is undecided, since the lowest states are too close to rank with confidence.", "The gap depends on the order: in r²SCAN+U and on the same k-points, another state, with a net moment of 2.0 μB per formula unit, has a gap that is 0.22 eV narrower.", "The electrons with a U may settle in several states, and this is the lowest that a search found in this cell."]}, "run_times": {"this_property": ["r²SCAN+U single point with electric field gradients (18 atoms, 192 k-points, spin-polarised): 18 s on 16 vCPUs (AMD EPYC).", "r²SCAN+U single point (18 atoms, 192 k-points, spin-polarised): 26 s on 16 vCPUs (AMD EPYC).", "Together these used 12 vCPU-minutes."]}}